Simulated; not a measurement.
{"formula": "Ca(OH)2", "space_group": "P2_1/c", "property": "Seebeck coefficient against doping and temperature", "of": {"carriers": "holes"}, "method": {"name": "Boltzmann equation at a constant relaxation time, on HSE06's bands with spin–orbit coupling, as our own script fitted them to its levels and r²SCAN's", "program": "The DFT code and BoltzTraP2 26.3.1", "known_error": "In our only tests with gaps over 1 eV in r²SCAN, on three oxides and TiCoSb, whose gaps reach 2.2 eV, it fell short of all 14 measured coefficients, typically by a third."}, "notes": ["BoltzTraP2 interpolated the bands from 232 k-points that symmetry leaves distinct, and misses further points near the edges by about 1 meV.", "Each mass is that of one parabolic band with as many holes and the same conductivity or Seebeck coefficient.", "While one sign of carrier conducts, the coefficient depends on how the relaxation time changes with energy, and not on its length. The second set of values has scattering in proportion to the density of states, which in doped crystals missed measurements by more, nearly always falling short, and sometimes had the wrong sign.", "Doping only moves the Fermi level in the static crystal's bands, which is crude at 10²¹ per cm³. Phonon drag and polarons are left out, and whether the crystal can be so doped or so heated isn't calculated.", "The remaining notes are on the crystal's structure and ground state.", "A real form can lie above another if it is made at high pressure or temperature. DFT can also misrank two forms, as r²SCAN puts rutile above anatase, and hcp Co above bcc.", "The gap in r²SCAN is typically 20 to 30% too narrow, by our tests."], "caution": "Some of these results are doubtful; see the notes after them.", "structure": {"cell": {"a": 5.416, "b": 6.056, "c": 5.969, "beta": 104.41}, "sites": [["Ca", "4e", 0.1873, 0.0701, 0.3122], ["O", "4e", 0.0928, 0.739, 0.5051], ["O", "4e", 0.4267, 0.1224, 0.7213], ["H", "4e", 0.2747, 0.723, 0.5767], ["H", "4e", 0.3677, 0.5002, 0.2976]], "relaxed_in": "r²SCAN", "starting_structure": "a calculated one from the Materials Project"}, "values": {"net_doping_per_cm3": [1e+18, 1e+19, 1e+20, 1e+21], "seebeck_coefficient_microvolt_per_K": {"300 K": [720, 522, 326, 148], "600 K": [798, 599, 401, 206], "900 K": [836, 637, 439, 242]}, "seebeck_coefficient_with_scattering_by_density_of_states_microvolt_per_K": {"300 K": [649, 451, 259, 107], "600 K": [754, 556, 359, 173], "900 K": [800, 602, 404, 209]}, "seebeck_coefficient_by_axis_microvolt_per_K": {"best conducting": {"300 K": [722, 523, 328, 150], "600 K": [796, 598, 400, 204], "900 K": [828, 630, 432, 233]}, "second": {"300 K": [719, 521, 325, 142], "600 K": [816, 618, 420, 232], "900 K": [897, 699, 502, 311]}, "third": {"300 K": [666, 468, 272, 97], "600 K": [818, 621, 426, 258], "900 K": [936, 739, 542, 355]}}, "conductivity_over_relaxation_time_1e18_per_ohm_m_s": {"300 K": [0.012, 0.12, 1.2, 11], "600 K": [0.0096, 0.096, 0.96, 9.0], "900 K": [0.0077, 0.077, 0.76, 7.3]}, "conductivity_over_relaxation_time_by_axis_1e18_per_ohm_m_s": {"best conducting": {"300 K": [0.034, 0.34, 3.3, 30], "600 K": [0.027, 0.27, 2.7, 25], "900 K": [0.021, 0.21, 2.1, 20]}, "second": {"300 K": [0.0014, 0.014, 0.14, 1.3], "600 K": [0.0012, 0.012, 0.11, 1.1], "900 K": [0.0011, 0.011, 0.11, 1.1]}, "third": {"300 K": [0.0012, 0.012, 0.11, 0.72], "600 K": [0.00073, 0.0073, 0.072, 0.65], "900 K": [0.0008, 0.008, 0.08, 0.8]}}, "fermi_level_below_the_valence_band_top_eV": {"300 K": [-0.15, -0.09, -0.03, 0.05], "600 K": [-0.36, -0.24, -0.12, 0.01], "900 K": [-0.6, -0.42, -0.24, -0.05]}, "conductivity_mass_in_electron_masses": {"300 K": [2.3, 2.3, 2.4, 2.6], "600 K": [2.9, 2.9, 2.9, 3.1], "900 K": [3.7, 3.7, 3.7, 3.9]}, "seebeck_mass_in_electron_masses": {"300 K": [5.8, 5.8, 5.8, 6.0], "600 K": [5.3, 5.3, 5.3, 5.1], "900 K": [4.7, 4.7, 4.7, 4.6]}, "highest_power_factor_over_relaxation_time_1e10_W_per_m_K2_s": {"300 K": 24, "600 K": 38, "900 K": 42}, "doping_at_that_power_factor_per_cm3": {"300 K": 9e+20, "600 K": 1e+21, "900 K": 1e+21}, "seebeck_coefficient_at_that_power_factor_microvolt_per_K": {"300 K": 153, "600 K": 206, "900 K": 242}, "gap_of_these_bands_eV": 6.3}, "ground_state": {"method": "r²SCAN", "program": "dft", "energy_above_hull_meV_per_atom": 20, "magnetic_order": "none"}, "notes_on_the_results": {"notes": ["The bands are r²SCAN's, corrected by a fit to HSE06's own levels at 41 k-points. Near the edges the fit misses a point that is left out of it by about 2 meV, on average.", "The bands have a gap of 6.30 eV, against a gap of 5.17 eV in r²SCAN with spin–orbit coupling.", "Within 0.3 eV of their top, the valence bands have maxima at Γ (one valley), at the zone-boundary point k = (0, 0.5, 0) (one valley, 0.06 eV lower), at the zone-boundary point k = (0, 0, 0.5) (one valley, 0.25 eV lower) and at Γ (one valley, 0.27 eV lower). Here k is in the reciprocal axes of the conventional cell. Valleys with a barrier of under 15 meV between them count as one.", "The values without an axis are for grains of all orientations side by side. In so low a symmetry the axes are the conductivity's principal ones, which are found anew at each doping and temperature. It can conduct under 5% as well along the second and along the third as it does at best, so the coefficient there is of little use.", "The highest power factor is sought among the dopings of 10¹⁷ to 10²¹ per cm³ that give the coefficient the carriers' own sign, and leave the Fermi level within 0.5 eV of the gap. At 600 and 900 K it is still rising at one of those limits.", "The remaining notes are on the crystal's structure and ground state.", "The crystal lies 20 meV per atom above another structure of this formula, a measured one (COD 1001769) in space group P-3m1."]}, "run_times": {"this_property": ["r²SCAN+SOC single point with band energies, 5 runs (20 atoms, 48 k-points): from 10 s (bands at 41 k-points) to 27 s (bands at 83 k-points) on 16 vCPUs, summing to 1.8 min.", "Gaussian-process model of a hybrid's correction to the bands, 3 runs: 2 s each on 4 vCPUs (AMD EPYC), summing to 6 s.", "HSE06+SOC single point with band energies, 2 runs (20 atoms, 3×3×3 k-mesh, light settings): 37 s (bands at 13 k-points) and 86 s (bands at 18 k-points) on 16 vCPUs.", "BoltzTraP2, band interpolation and Boltzmann transport (20 atoms, 13 bands, 232 irreducible k-points): 8 s on 4 vCPUs (AMD EPYC).", "BoltzTraP2, band interpolation and search for valleys (20 atoms, 13 bands, 232 irreducible k-points): 3 s on 4 vCPUs (AMD EPYC).", "Together these used 62 vCPU-minutes."]}}